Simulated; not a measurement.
{"formula": "Co4Ni15Al", "space_group": "P4/mmm", "property": "electric field gradients and quadrupole couplings", "method": {"name": "r²SCAN", "program": "our DFT code", "known_error": "These runs use our DFT code's usual PAW data, as the ground state did."}, "notes": ["The gradients are for atoms at rest. Vzz is the tensor's principal value of largest size. A coupling is the size of eQVzz/h, for the isotope's tabulated quadrupole moment Q (Stone, IAEA, INDC(NDS)-0833, 2021). A site's number counts its element's sites in the structure's order.", "The gradients are those of the magnetic state, whose order, uneven filling of the orbitals or slight distortion can give a site a gradient or an asymmetry that the structure's symmetry forbids. Where it makes a site's atoms differ, the largest is given. An NQR line leaves out the hyperfine field of that order, which would split it.", "The remaining notes are on the crystal's structure and ground state.", "r²SCAN puts the magnetic metals Cr, Fe and Co too low in energy beside many of their compounds, so one that has been made can seem unstable, most of all where that element is among its competing phases.", "r²SCAN can give a metal moments that are too large, or that the real one lacks, and can choose the wrong order."], "caution": "Some of these results are doubtful; see the notes after them.", "values": {"sites": {"Co1": {"Vzz_1e21_V_per_m2": -4.78, "asymmetry": 0.0, "isotope": "59Co", "quadrupole_coupling_size_MHz": 48.6, "highest_NQR_line_MHz": 10.4}, "Co2": {"Vzz_1e21_V_per_m2": -0.64, "asymmetry": 0.0, "isotope": "59Co", "quadrupole_coupling_size_MHz": 6.52, "highest_NQR_line_MHz": 1.4}, "Ni1": {"Vzz_1e21_V_per_m2": -0.86, "asymmetry": 0.0, "isotope": "61Ni", "quadrupole_coupling_size_MHz": 3.35, "highest_NQR_line_MHz": 1.68}, "Ni2": {"Vzz_1e21_V_per_m2": null}, "Ni3": {"Vzz_1e21_V_per_m2": -0.81, "asymmetry": 0.0, "isotope": "61Ni", "quadrupole_coupling_size_MHz": 3.19, "highest_NQR_line_MHz": 1.59}, "Ni4": {"Vzz_1e21_V_per_m2": 0.18, "asymmetry": 0.0, "isotope": "61Ni", "quadrupole_coupling_size_MHz": 0.688, "highest_NQR_line_MHz": 0.344}, "Ni5": {"Vzz_1e21_V_per_m2": 0.62, "asymmetry": 0.64, "isotope": "61Ni", "quadrupole_coupling_size_MHz": 2.44, "highest_NQR_line_MHz": 1.3}, "Ni6": {"Vzz_1e21_V_per_m2": -0.85, "asymmetry": 0.83, "isotope": "61Ni", "quadrupole_coupling_size_MHz": 3.32, "highest_NQR_line_MHz": 1.84}, "Al": {"Vzz_1e21_V_per_m2": -0.11, "asymmetry": 0.0, "Vzz_axis": "along c", "isotope": "27Al", "quadrupole_coupling_size_MHz": 0.397, "highest_NQR_line_MHz": 0.119}}}, "structure": {"cell": {"a": 3.488, "c": 17.601}, "sites": [["Co", "2g", 0, 0, 0.2011], ["Co", "2g", 0, 0, 0.4012], ["Ni", "1c", 0.5, 0.5, 0], ["Ni", "2e", 0, 0.5, 0.5], ["Ni", "2h", 0.5, 0.5, 0.2012], ["Ni", "2h", 0.5, 0.5, 0.4], ["Ni", "4i", 0, 0.5, 0.1022], ["Ni", "4i", 0, 0.5, 0.3012], ["Al", "1a", 0, 0, 0]], "relaxed_in": "r²SCAN", "starting_structure": "a calculated one from the Alexandria database"}, "ground_state": {"method": "r²SCAN", "program": "our DFT code", "energy_above_hull_meV_per_atom": 24, "magnetic_order": "ferromagnetic"}, "notes_on_the_results": {"notes": ["In 10²¹ V/m², Vzz comes out as −0.09 (asymmetry 0.31) at Ni2. That isn't given as a value, since it changes much with the k-points.", "At Al, a coarser mesh of k-points changes the gradient by 6%.", "The gradient at Ni1, Ni3, Ni4, Ni5 and Ni6 is less sure than the known error says. In our repeats of gradients over 0.3 × 10²¹ V/m² that passed our other checks, our DFT code's and VASP's sizes differed by over a quarter at 17 of 48 sites of Ni, against 4% of the sites of most other elements.", "At Co1, Co2, Ni1, Ni3, Ni4, Ni5 and Ni6, a coarser mesh of k-points may change the gradient by up to a quarter, or by 0.04 × 10²¹ V/m² where it is small.", "Where the asymmetry is near 1, Vzz's sign and axis say little."]}, "run_times": {"this_property": ["Our DFT code, r²SCAN single point with electric field gradients (20 atoms, 900 k-points, spin-polarised): 79 s on 16 vCPUs (Intel Xeon).", "Our DFT code, r²SCAN single point with electric field gradients on a coarser k-mesh as a check (20 atoms, 392 k-points, spin-polarised): 7.2 min on 4 vCPUs (Intel Xeon).", "Together these used 50 vCPU-minutes."]}}